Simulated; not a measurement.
{"formula": "Ba5Bi3O", "space_group": "I4/mcm", "property": "altermagnetism and spin splitting", "method": {"name": "r²SCAN+rVV10", "program": "dft", "known_error": "Its classing of a given order agreed with a second analysis for all 137 antiferromagnets in our tests, so it is as sure as the calculated order and structure."}, "notes": ["The values leave out spin–orbit coupling.", "The remaining notes are on the crystal's structure and ground state.", "The ground state's band edges weren't searched for again with spin–orbit coupling, so its gap with that may be too wide. The ground state's two gaps alone don't show whether spin–orbit coupling has inverted the bands.", "Without spin–orbit coupling, the gap in r²SCAN+rVV10 of a compound of Pb, Bi or Po can be far wider than the real one, as it is in PbTe and Bi₂Te₃.", "With spin–orbit coupling a gap in r²SCAN+rVV10 is usually too narrow, unless the bands are inverted, so it needn't be nearer the real one than the gap without.", "r²SCAN+rVV10 can choose the wrong magnetic order, or give one to a crystal that really has none."], "structure": {"cell": {"a": 9.3, "c": 15.952}, "sites": [["Ba", "4c", 0, 0, 0], ["Ba", "16l", 0.1508, 0.6508, 0.1538], ["Bi", "4a", 0, 0, 0.25], ["Bi", "8h", 0.3625, 0.8625, 0], ["O", "4b", 0, 0.5, 0.25]], "relaxed_in": "r²SCAN+rVV10", "starting_structure": "a calculated one from the Alexandria database"}, "values": {"is_altermagnet": false, "largest_spin_moment_within_a_sphere_μB": 0.22, "best_other_order_less_best_altermagnet_meV_per_magnetic_atom": -12}, "ground_state": {"method": "r²SCAN+rVV10", "program": "dft", "energy_above_hull_meV_per_atom": 4, "magnetic_order": "antiferromagnetic"}, "notes_on_the_results": {"notes": ["In the calculated order, spins are parallel out to 3.62 Å, and opposed in half of the Bi2–Bi2 pairs at 5.10 Å and in all at 7.21 Å. An element's sites are numbered as they come in the structure. The real crystal's pattern can be another.", "It isn't an altermagnet, since a translation takes one spin's atoms to the other's, which makes the two spins' bands the same at every k-point. Of the orders that were searched, the best altermagnet lies 12 meV per magnetic atom higher. That compares the best order of each sort on the structure and k-points of the search's rougher runs, and so leaves out what each gains by relaxing."]}}